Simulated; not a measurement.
{"formula": "Sr2ZnBi5", "space_group": "I4mm", "property": "plasma frequency and Fermi velocity", "method": {"name": "r²SCAN+rVV10", "program": "The DFT code and BoltzTraP2 26.3.1", "known_error": "In our tests on 28 metals, its plasma frequencies missed the measured ones by 13% in the median and were mostly too high, most of all in the magnets Fe and FeSn, at 1.7 and 2.6 times the measured."}, "notes": ["BoltzTraP2 interpolated the bands from 1330 irreducible k-points. The sums over the Fermi surface are at 300 K, without spin–orbit coupling. The plasma frequency is Drude's, unscreened. All electrons are taken to have one mean free path λ, which isn't calculated. Correlations that make electrons heavier are left out."], "structure": {"cell": {"a": 7.119, "c": 9.786}, "sites": [["Sr", "4b", 0, 0.5, 0], ["Zn", "2a", 0, 0, 0.107], ["Bi", "2a", 0, 0, 0.4904], ["Bi", "8c", 0.2414, 0.2414, 0.7497]], "relaxed_in": "r²SCAN+rVV10", "starting_structure": "a calculated one from the Alexandria database"}, "values": {"plasma_frequency_eV": 5.24, "rms_fermi_velocity_1e5_m_per_s": 7.97, "resistivity_times_mean_free_path_1e-16_ohm_m2": 15.7, "lowest_plasma_frequency_eV": 4.13, "highest_plasma_frequency_eV": 5.71, "resistivity_times_mean_free_path_along_best_axis_1e-16_ohm_m2": 13.8, "resistivity_times_mean_free_path_along_worst_axis_1e-16_ohm_m2": 21.9}, "ground_state": {"method": "r²SCAN+rVV10", "program": "dft", "energy_above_hull_meV_per_atom": 124, "magnetic_order": "none"}, "notes_on_the_results": {"notes": ["The plasma frequency is 5.71 eV in the ab plane and 4.13 along c, with a root mean square of 5.24. On their own k-mesh, these sums have 0.51 states per eV and atom at the Fermi level.", "The resistivity times λ is 13.8 × 10⁻¹⁶ Ω m² in the ab plane and 21.9 along c, with a harmonic mean of 15.7."]}, "run_times": {"this_property": ["r²SCAN+rVV10 single point with band energies (8 atoms, 192 k-points, bands at 40 k-points): 43 s on 4 vCPUs (Intel Xeon).", "r²SCAN+rVV10 single point with band energies, 8 runs (8 atoms, 192 k-points): from 11 s (bands at 102 k-points) to 56 s (bands at 1,330 k-points) on 16 vCPUs, summing to 4.5 min.", "BoltzTraP2, band interpolation and Boltzmann transport, 5 runs (8 atoms, 5 bands): from 13 s (40 irreducible k-points) to 23 s (1,330 irreducible k-points) on 4 vCPUs (Intel Xeon), summing to 77 s.", "Together these used 81 vCPU-minutes."]}}